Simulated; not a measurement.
{"formula": "Ba6Rh2Au", "space_group": "C2/m", "property": "Mössbauer parameters", "of": {"nucleus": "197Au"}, "method": {"name": "r²SCAN", "program": "dft", "known_error": "Those of linear gold(I) were 11 to 38% too small, and those of square-planar gold(III) up to 1.9 mm/s off, most of all where the measured one is near zero."}, "notes": ["Spin–orbit coupling is left out, which can move the gradients at and beside Au. In our tests it moved some heavy elements' by next to nothing, and Bi's in Bi₂Se₃ by over half.", "The line was fitted to shifts from −1.47 to +2.45 mm/s, so one outside that range may be further off."], "caution": "The crystal's structure or ground state is in some doubt; see the notes after the results.", "values": {"sites": {"Au": {"isomer_shift_mm_per_s": null, "quadrupole_splitting_mm_per_s": -2.18, "Vzz_1e21_V_per_m2": -19.8, "asymmetry": 0.49, "Vzz_axis": "at 82° to its shortest bond (to Ba)"}}}, "structure": {"cell": {"a": 15.071, "b": 5.906, "c": 10.313, "beta": 119.4}, "sites": [["Ba", "4i", 0.023, 0, 0.7069], ["Ba", "4i", 0.2953, 0, 0.4103], ["Ba", "4i", 0.3475, 0, 0.9051], ["Rh", "4i", 0.1827, 0, 0.6169], ["Au", "2a", 0, 0, 0]], "relaxed_in": "r²SCAN", "starting_structure": "a calculated one from the Alexandria database"}, "ground_state": {"method": "r²SCAN", "program": "dft", "energy_above_hull_meV_per_atom": 46, "magnetic_order": "none", "kind_of_order_is_decided_in_this_method": false}, "notes_on_the_results": {"notes": ["The parameters are for atoms at rest. Velocities are for the γ ray of 77.3 keV. The splitting has the sign of eQVzz, for the ground level's tabulated quadrupole moment Q of +547 mb (Stone, IAEA, INDC(NDS)-0833, 2021).", "At Au the isomer shift comes out as +7.45 mm/s.", "By Löwdin's projections in the DFT code, Au's d orbitals hold 9.74 electrons, and dxy + dx²−y² − (dxz + dyz)/2 − dz² is −0.03, with z along the axis of Vzz. These counts move charge from anions to cations, so they compare only between sites with like neighbours, and to about 0.03 electron. A positive imbalance makes Vzz more positive, but uneven p orbitals, which aren't counted, often outweigh it.", "The isomer shift is against a source in Pt, from the density at the nucleus by a straight line that is fitted to the measured shifts of 12 sites. It misses those by nearly a fifth of their range, so the shift isn't given as a value.", "The remaining notes are on the crystal's structure and ground state.", "Another structure of this formula, one from Alexandria in space group P-31m, lies 33 meV per atom below the crystal."]}, "run_times": {"this_property": ["r²SCAN single point with electric field gradients (9 atoms, 1,080 k-points): 2.4 min on 16 vCPUs (Intel Xeon).", "r²SCAN single point with electric field gradients on a coarser k-mesh as a check (9 atoms, 480 k-points): 69 s on 4 vCPUs (Intel Xeon).", "r²SCAN single point (9 atoms, 240 k-points): 17 s on 16 vCPUs (AMD EPYC).", "Together these used 48 vCPU-minutes."]}}